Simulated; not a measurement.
{"formula": "CuNi2AsO6", "space_group": "R3", "property": "spontaneous polarisation and its reversal", "method": {"name": "r²SCAN+U (U = 2.4 eV on Ni), with a search for a non-polar structure from which the Berry phase could be followed, at 0 K", "program": "The DFT code, with our own scripts for that search", "known_error": "The search can miss a real ferroelectric, as in our tests it did NaNO₂, which reverses by turning its groups."}, "notes": ["The remaining notes are on the crystal's structure and ground state.", "r²SCAN binds monovalent Cu in oxides too weakly against divalent Cu and the metal, by about 0.1 eV for each Cu atom in our test against measurement. So it makes Cu₂O unstable against CuO and Cu, though the real one is stable.", "r²SCAN+U can choose the wrong magnetic order, or give one to a crystal that really has none."], "caution": "The crystal's structure or ground state is in some doubt; see the notes after the results.", "values": {"spontaneous_polarisation_μC_per_cm2": null, "switching_barrier_upper_bound_meV_per_atom": null, "polar_well_depth_upper_bound_meV_per_atom": null, "ideal_switching_field_upper_bound_MV_per_cm": null}, "structure": {"cell": {"a": 4.969, "c": 13.418}, "sites": [["Cu", "3a", 0, 0, 0], ["Ni", "3a", 0, 0, 0.2027], ["Ni", "3a", 0, 0, 0.7102], ["As", "3a", 0, 0, 0.5066], ["O", "9b", 0.0107, 0.7124, 0.5994], ["O", "9b", 0.0356, 0.3349, 0.1075]], "relaxed_in": "r²SCAN+U (U = 2.4 eV on Ni)", "starting_structure": "a calculated one from the Alexandria database"}, "ground_state": {"method": "r²SCAN+U", "program": "dft", "energy_above_hull_meV_per_atom": 72, "magnetic_order": "antiferromagnetic"}, "notes_on_the_results": {"notes": ["No polarisation is given. It would be the change from a non-polar structure that lies halfway between the crystal and a copy with its whole polarisation reversed. No such structure was found in the crystal's own cell that the atoms could reach by moving directly, without colliding. A non-polar structure that leads to no such copy may still lie nearby. Each atom is taken straight to a nearby place of its kind in the reversed copy, so routes on which a group turns far, and most on which layers slide, aren't tried. Nor are those in which spins turn over, or electrons hop between atoms.", "The remaining notes are on the crystal's structure and ground state.", "The crystal's relaxation began in space group P1 with 10 atoms in the primitive cell, and ended within 0.03 Å of the higher symmetry of space group R3.", "The crystal has moments on Cu, which has no U, and in our tests on such compounds the gap in r²SCAN+U was typically a third of HSE06's."]}}